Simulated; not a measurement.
{"formula": "HfRe2", "space_group": "P6_3/mmc", "property": "optical response and colour of a metal", "method": {"name": "r²SCAN", "program": "dft", "known_error": "In our tests on 21 metals, its reflectance near 633 nm missed the measured one by 4 percentage points in the median, but by 19 to 28 in copper, TiN and AuAl₂, and in an earlier test by 38 in VN."}, "notes": ["The spectrum is that of independent particles, without local fields or spin–orbit coupling. The free electrons' damping isn't calculated, but taken as 0.1 eV. The transitions between bands are smeared by 0.1 eV, and their lifetimes, which would smooth peaks and dips, are left out.", "A reflectance is a flat surface's at normal incidence, and the colour is that of its mirror reflection in daylight. They and ε are means over polarisations. The film is free-standing and has that mean ε, and the sunlight is AM1.5G. The sphere is far smaller than the wavelength, and a value for a range is a mean over photon energy.", "The lowest plasmon is taken as the first energy at which ε₁ rises through zero with an ε₂ under 2, or under 5 if that zero is sharp."], "structure": {"cell": {"a": 5.248, "c": 8.604}, "sites": [["Hf", "4f", "1/3", "2/3", 0.0615], ["Re", "2a", 0, 0, 0], ["Re", "6h", 0.828, 0.656, 0.25]], "relaxed_in": "r²SCAN", "starting_structure": "a calculated one from the Materials Project"}, "values": {"unscreened_plasma_energy_of_free_electrons_eV": 4.23, "least_unscreened_plasma_energy_over_polarisations_eV": 4.08, "polarisation_of_plasmon_and_onset": "none, as they are those of the mean ε", "lowest_plasmon_eV": null, "interband_onset_eV": null, "reflectance_percent": {"450 nm": 54, "550 nm": 63, "633 nm": 66, "650 nm": 65}, "permittivity_at_633_nm": {"ε1": -1.6, "ε2": 39}, "interband_ε2": {"0.5 eV": 76, "0.75 eV": 49, "1 eV": 37, "1.25 eV": 31, "1.5 eV": 35, "2 eV": 37, "3 eV": 21, "5 eV": 12}, "plasmonic_quality_−ε1/ε2_at_633_nm": 0.04, "colour_CIELAB": {"L*": 83, "a*": 0, "b*": 8, "C*": 8}, "sunlight_absorbed_by_an_opaque_piece_percent": 38, "daylight_through_a_10_nm_film_percent": 14, "width_of_hyperbolic_range_eV": 0.0, "absorption_of_a_small_sphere_in_water_um2_per_um3": {"400 to 700 nm": 11, "700 to 1350 nm": 3.4}, "mean_interband_ε2_from_800_to_2500_nm": 43}, "ground_state": {"method": "r²SCAN", "program": "dft", "energy_above_hull_meV_per_atom": 0, "magnetic_order": "none"}, "notes_on_the_results": {"notes": ["The free electrons' plasma energy is 4.23 eV (4.1 across c and 4.5 along c). The mean ε₁ first rises through zero at 1.05 eV, but with an ε₂ of 36 that is too damped to count as a plasmon. The mean ε has no plasmon up to 24 eV.", "Up to 8 eV, the mean ε₂ of the transitions between bands has a local peak of 43 at 1.8 eV. It is already over 1 at 0.3 eV, the lowest energy that is looked at, so no onset is given.", "At 633 nm, by axis, ε is 4.4 + 44i across c and −13 + 31i along c. Depending on the polarisation, it reflects 64% across c and 69% along c, a contrast of 5 points.", "The absorption of a small sphere of it in water has no strong, clear peak between 0.5 and 5 eV, but rises to 44 μm² per μm³ by 5 eV. The sphere's plasmon needs ε₁ near −3.5 and a small ε₂.", "From 0.88 eV to 2.14 eV, ε₁ is negative for one polarisation and positive for another, and that is the widest of several such stretches. But to count as hyperbolic it has to be larger in size than ε₂ in both, and no such range is 0.05 eV wide. Within that stretch it comes nearest at 1.07 eV, where ε is 7.6 + 29i across c and −13 + 48i along c."]}, "run_times": {"this_property": ["r²SCAN single point with independent-particle optics (12 atoms, 405 k-points, 236 bands, k·p interpolation between the k-points): 2.4 min on 4 vCPUs (AMD EPYC)."]}}